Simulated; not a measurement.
{"formula": "Ba2Zr2O5", "space_group": "Imma", "property": "Bader charges", "method": {"name": "r²SCAN, with Bader's analysis of the density", "program": "our DFT code", "known_error": "In our tests on over 100 crystals, our DFT code's and VASP's mean charges of an element differed by 0.01 e in the median, and by about 0.3 e at most, in perchlorates, where our DFT code's match a calculation with all the electrons."}, "notes": ["Sites are numbered by element in the order of the structure's list, and are given only where an element's atoms differ by 0.05 e or more.", "A Bader charge is not an oxidation state: in a salt it's usually smaller, and in an alloy it also counts how the atoms share the space.", "Our own script averages the atoms' charges, and gives any maximum of the density on a bond between two like atoms of a non-metal or metalloid to those atoms.", "Electrons between the atoms, as in an electride, count as an atom's unless the density has a maximum there."], "caution": "The crystal's structure or ground state is in some doubt; see the notes after the results.", "structure": {"cell": {"a": 5.988, "b": 16.837, "c": 5.939}, "sites": [["Ba", "8h", 0, 0.1221, 0.5003], ["Zr", "4a", 0, 0, 0], ["Zr", "4e", 0, 0.25, 0.0104], ["O", "4c", 0.25, 0.25, 0.25], ["O", "8g", 0.25, 0, 0.25], ["O", "8h", 0, 0.126, 0.9953]], "relaxed_in": "r²SCAN", "starting_structure": "a calculated one from the Open Quantum Materials Database"}, "values": {"mean_charges_e": {"Ba": 1.44, "Zr": 2.07, "O": -1.4}, "charges_of_unlike_sites_e": {"Zr1": 2.63, "Zr2": 1.5}, "mean_basin_volumes_Å3": {"Ba": 23.9, "Zr": 15.7, "O": 14.1}}, "ground_state": {"method": "r²SCAN", "program": "our DFT code", "energy_above_hull_meV_per_atom": 102, "magnetic_order": "none"}, "notes_on_the_results": {"notes": ["The remaining notes are on the crystal's structure and ground state.", "The ground state's bands, in r²SCAN, touch or overlap only slightly, and that functional can close a real gap."]}, "run_times": {"this_property": ["Our DFT code, r²SCAN single point with Bader charges (18 atoms, 288 k-points): 15 s on 16 vCPUs (AMD EPYC)."]}}